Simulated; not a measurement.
{"formula": "Nd2ONBr", "space_group": "P3m1", "property": "effective masses", "method": {"name": "r²SCAN without spin–orbit coupling or phonons, as the bare bands' conductivity masses, averaged over each edge's carriers at 300 K", "program": "Our DFT code and BoltzTraP2 26.3.1"}, "notes": ["A carrier's mass is the harmonic mean over directions.", "The distance to the next band is the least at one k-point, among the states within 0.1 eV of the edge.", "Real 4f levels, which are left out, can lie within the gap, and then take the place of a band edge.", "Coordinates of k are in the reciprocal axes of the conventional cell.", "The remaining notes are on the crystal's structure and ground state.", "Nd is calculated as trivalent, with its 4f electrons held in the core, so their moment and levels are left out. Its PAW file is pslibrary's, regenerated with an added f projector that was set by agreement with VASP.", "The gap in r²SCAN is usually too narrow, but the 4f levels that are left out, above all Pr's and Tb's, can really lie inside a wide gap, and make the real one narrower still."], "caution": "Some of these results are doubtful; see the notes after them.", "structure": {"cell": {"a": 4.02, "c": 7.487}, "sites": [["Nd", "1a", 0, 0, 0], ["Nd", "1b", "1/3", "2/3", 0.3718], ["O", "1a", 0, 0, 0.3275], ["N", "1b", "1/3", "2/3", 0.0671], ["Br", "1c", "2/3", "1/3", 0.6791]], "relaxed_in": "r²SCAN", "starting_structure": "a calculated one from the Alexandria database"}, "values": {"electron_mass_mₑ": 0.48, "electron_masses_by_direction_mₑ": {"in the ab plane": 0.39, "along c": 0.93}, "electron_density_of_states_mass_mₑ": 0.81, "effective_density_of_conduction_states_at_300_K_per_cm3": 1.8e+19, "conduction_bottom_at": "K", "distance_to_the_next_conduction_band_eV": 1.62, "hole_mass_mₑ": 3.6, "hole_masses_by_direction_mₑ": {"in the ab plane": 2.7, "along c": 8.7}, "hole_density_of_states_mass_mₑ": 13, "effective_density_of_valence_states_at_300_K_per_cm3": 1.1e+21, "valence_top_at": "near k = (0.27, 0.27, 0.5)", "distance_to_the_next_valence_band_eV": 0.03}, "ground_state": {"method": "r²SCAN", "program": "our DFT code", "energy_above_hull_meV_per_atom": 0, "magnetic_order_without_4f_moments": "none"}, "notes_on_the_results": {"on_the_method": {"known_error": "We have no test on bands as narrow as its holes', whose masses depend strongly on the functional, and whose real carriers often hop as small polarons."}}, "run_times": {"this_property": ["Our DFT code, r²SCAN single point with band energies, 6 runs (5 atoms, 108 k-points): from 6 s (bands at 1 k-point) to 29 s (bands at 320 k-points) on 4 vCPUs (Intel Xeon), summing to 1.7 min.", "BoltzTraP2, band interpolation and Boltzmann transport (5 atoms, 3 bands, 575 irreducible k-points): 8 s on 4 vCPUs (Intel Xeon).", "Together these used 7.3 vCPU-minutes."]}}